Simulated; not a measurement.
{"formula": "Ba2Sr4As3O2", "space_group": "I4/mmm", "property": "electric field gradients and quadrupole couplings", "method": {"name": "r²SCAN+rVV10", "program": "dft", "known_error": "In our tests on 74 crystals, 83 quadrupole couplings of various elements lay typically 10% from the measured ones, and within 25% four times in five, though small ones can be far off."}, "notes": ["The gradients are for atoms at rest. Vzz is the tensor's principal value of largest size. A coupling is the size of eQVzz/h, for the isotope's tabulated quadrupole moment Q (Stone, IAEA, INDC(NDS)-0833, 2021). A site's number counts its element's sites in the structure's order."], "caution": "Some of these results are doubtful; see the notes after them.", "structure": {"cell": {"a": 4.934, "c": 25.419}, "sites": [["Ba", "4e", 0, 0, 0.304], ["Sr", "8g", 0, 0.5, 0.0801], ["As", "2a", 0, 0, 0], ["As", "4e", 0, 0, 0.1681], ["O", "4e", 0, 0, 0.4029]], "relaxed_in": "r²SCAN+rVV10", "starting_structure": "a calculated one from the Alexandria database"}, "values": {"sites": {"Ba": {"Vzz_1e21_V_per_m2": -12.9, "asymmetry": 0.0, "isotope": "137Ba", "quadrupole_coupling_size_MHz": 73.7, "highest_NQR_line_MHz": 36.9}, "Sr": {"Vzz_1e21_V_per_m2": -9.34, "asymmetry": 0.02, "isotope": "87Sr", "quadrupole_coupling_size_MHz": 68.9, "highest_NQR_line_MHz": 11.5}, "As1": {"Vzz_1e21_V_per_m2": 8.83, "asymmetry": 0.0, "Vzz_axis": "along c", "isotope": "75As", "quadrupole_coupling_size_MHz": 66.4, "highest_NQR_line_MHz": 33.2}, "As2": {"Vzz_1e21_V_per_m2": 3.18, "asymmetry": 0.0, "Vzz_axis": "along c (towards a neighbouring Ba)", "isotope": "75As", "quadrupole_coupling_size_MHz": 23.9, "highest_NQR_line_MHz": 12.0}, "O": {"Vzz_1e21_V_per_m2": -0.06, "asymmetry": 0.0, "isotope": "17O", "quadrupole_coupling_size_MHz": 0.039, "highest_NQR_line_MHz": 0.012}}}, "ground_state": {"method": "r²SCAN+rVV10", "program": "dft", "energy_above_hull_meV_per_atom": 83, "magnetic_order": "none"}, "notes_on_the_results": {"notes": ["At As2, a coarser mesh of k-points changes the gradient by 6%.", "By Löwdin's projections, As1's p orbital along the axis of Vzz holds 1.22 electrons, and the two across it 1.39 each on average; As2's p orbital along the axis of Vzz holds 1.28 electrons, and the two across it 1.33 each on average. These counts move charge from anions to cations, so they compare only between sites with like neighbours, and to about 0.03 electron. In our tests an imbalance of under 0.2 electron followed the gradient poorly.", "At Ba, Sr and O, a coarser mesh of k-points may change the gradient by up to a quarter, or by 0.04 × 10²¹ V/m² where it is small."]}, "run_times": {"this_property": ["r²SCAN+rVV10 single point with electric field gradients (11 atoms, 675 k-points): 14 s on 16 vCPUs (AMD EPYC).", "r²SCAN+rVV10 single point with electric field gradients (11 atoms, 288 k-points): 27 s on 4 vCPUs (AMD EPYC).", "r²SCAN+rVV10 single point (11 atoms, 288 k-points): 46 s on 4 vCPUs (AMD EPYC).", "Together these used 8.6 vCPU-minutes."]}}